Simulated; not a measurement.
{"formula": "Zn3Ga2Se6", "space_group": "R3", "property": "dielectric response", "method": {"name": "r²SCAN perturbation theory, at 0 K", "program": "dft", "known_error": "In our tests against measurements, in r²SCAN, electronic permittivities of main-group and closed-shell compounds were typically 4% too high (65 crystals), and static ones under 20 were 4% off (85, mostly measured at room temperature)."}, "notes": ["The indices and the reflectance, at normal incidence, hold well below the gap and above the vibrations, and the polarisability is by Clausius and Mossotti's relation. A single permittivity is a mean over directions, and the single index and the reflectance follow from the mean electronic permittivity. The principal indices are listed lowest first, and the birefringence is their spread.", "Tensors have x along a and y in the plane of a and b, and a Born tensor is that of the atom at its site's listed position, with a row for each direction of the field. An element's sites are numbered in the structure's order.", "The listed frequencies are harmonic, at Γ and transverse, with each degenerate set given once. Stability away from Γ wasn't calculated.", "The static permittivity is for a cell that keeps its shape, so it leaves out any part from a piezoelectric strain.", "The remaining notes are on the crystal's structure and ground state.", "The gap in r²SCAN is typically 20 to 30% too narrow, by our tests."], "caution": "Some of these results are doubtful; see the notes after them.", "structure": {"cell": {"a": 6.867, "c": 19.353}, "sites": [["Zn", "9b", 0.0062, 0.315, 0], ["Ga", "3a", 0, 0, 0.1646], ["Ga", "3a", 0, 0, 0.5009], ["Se", "3a", 0, 0, 0.2908], ["Se", "3a", 0, 0, 0.6273], ["Se", "3a", 0, 0, 0.9475], ["Se", "9b", 0.0045, 0.3365, 0.4604]], "relaxed_in": "r²SCAN", "starting_structure": "a calculated one, made by putting other elements into a structure from the Materials Project or the Crystallography Open Database and relaxing it with the learned potential PET-OMat"}, "values": {"static_permittivity": 9.69, "electronic_permittivity": 6.47, "ionic_permittivity": 3.22, "refractive_index": 2.54, "principal_refractive_indices": [2.531, 2.531, 2.569], "birefringence": 0.038, "reflectance_below_the_gap": 0.19, "electronic_polarisability_Å3_per_formula_unit": 40.6, "static_permittivity_tensor": [[9.4, 0, 0], [0, 9.4, 0], [0, 0, 10.3]], "electronic_permittivity_tensor": [[6.41, 0, 0], [0, 6.41, 0], [0, 0, 6.6]], "born_charges_e": [{"site": "Zn", "mean": 2.01, "tensor": [[1.99, -0.03, 0.3], [-0.05, 1.95, 0.05], [0.21, -0.26, 2.08]]}, {"site": "Ga1", "mean": 2.61, "tensor": [[2.56, 0.62, 0], [-0.62, 2.56, 0], [0, 0, 2.71]]}, {"site": "Ga2", "mean": 2.62, "tensor": [[2.56, -0.61, 0], [0.61, 2.56, 0], [0, 0, 2.72]]}, {"site": "Se1", "mean": -2.03, "tensor": [[-1.88, -0.02, 0], [0.02, -1.88, 0], [0, 0, -2.32]]}, {"site": "Se2", "mean": -2.08, "tensor": [[-1.97, 0.05, 0], [-0.05, -1.97, 0], [0, 0, -2.31]]}, {"site": "Se3", "mean": -1.73, "tensor": [[-1.99, -0.05, 0], [0.05, -1.99, 0], [0, 0, -1.22]]}, {"site": "Se4", "mean": -1.8, "tensor": [[-2.05, 0.56, 0.12], [0.56, -1.41, 0.4], [0.22, 0.39, -1.94]]}], "infrared_active_frequencies_cm-1": [55, 72, 76, 81, 92, 111, 126, 161, 174, 180, 187, 197, 202, 203, 228, 234, 236, 238, 242, 249], "permittivity_that_each_adds": [0.01, 0.16, 0.11, 0.06, 0.07, 0.1, 0.07, 0.11, 0.17, 0.24, 0.44, 0.18, 0.13, 0.0, 0.02, 0.43, 0.6, 0.0, 0.13, 0.2], "other_optical_frequencies_cm-1": [], "highest_polar_longitudinal_frequency_cm-1": 271}, "ground_state": {"method": "r²SCAN", "program": "dft", "energy_above_hull_meV_per_atom": 23, "magnetic_order": "none"}, "notes_on_the_results": {"notes": ["The k-mesh may be coarse for the vibrations. It wasn't refined further, since a small error in their forces would change the static permittivity by under 4%.", "Of the 3.22 that the ions add to the mean permittivity, 0.60 comes from the vibration at 236 cm⁻¹ (kinetic energy 54% Ga and 44% Se), 0.44 from that at 187 cm⁻¹ (69% Se and 28% Zn) and 0.43 from that at 234 cm⁻¹ (45% Ga, 32% Se and 23% Zn). The lowest vibration that adds 0.1 or more is at 72 cm⁻¹ (48% Zn and 46% Se), and adds 0.16. The polar vibrations' mean frequency, weighted by what each adds and taken over inverse squares, is 151 cm⁻¹.", "The lowest optical vibration's kinetic energy is 54% Se, 27% Zn and 19% Ga, and the highest one's 44% Se, 36% Zn and 20% Ga."]}, "run_times": {"this_property": ["r²SCAN DFPT Γ-point phonons, permittivity and Born charges with their ground state (11 atoms, 4×4×4 k-mesh, further k-points of its own for the field's response): 82 s on 16 vCPUs (AMD EPYC)."]}}